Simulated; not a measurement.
{"formula": "Ba5Mo2O10", "space_group": "Cc", "property": "vacancy", "of": {"defect": "O vacancy", "site": ["O", "4a", 0.431, 0.4283, 0.364], "charge": 0}, "method": {"name": "r²SCAN+U (U = 2.7 eV on Mo) supercell, relaxed in a fixed cell", "program": "dft", "known_error": ""}, "notes": ["It is in an antiferromagnetic supercell of 136 atoms that repeats every 12.1 Å.", "With a U, the energy of elemental O has a shift that is fitted to measured formation enthalpies.", "In the compound the chemical potential of O is at most its element's, and wherever it is lower, the vacancy costs less by as much.", "Only the neutral defect was calculated, though in a crystal with a gap a charged one may cost less.", "An element's sites are numbered in the order in which the structure lists them.", "The remaining notes are on the crystal's structure and ground state.", "The gap in r²SCAN+U may be too narrow, but a U on Mo or W can also open a gap in a crystal that is really a metal.", "r²SCAN+U can choose the wrong magnetic order, or give one to a crystal that really has none.", "A U can give moments to a compound with one d electron that really has none, as it does the metal SrVO₃, and VO₂, whose ions really pair."], "caution": "Some of these results are doubtful; see the notes after them.", "structure": {"cell": {"a": 6.073, "b": 10.513, "c": 17.877, "beta": 90.46}, "sites": [["Ba", "4a", 0, 0, 0], ["Ba", "4a", 0.0042, -0.0027, 0.2283], ["Ba", "4a", 0.0137, 0.3365, 0.1156], ["Ba", "4a", 0.0079, 0.3164, 0.8825], ["Ba", "4a", 0.0249, 0.3458, 0.3451], ["Mo", "4a", 0.0117, 0.333, 0.5349], ["Mo", "4a", 0.4984, 0.1658, 0.1919], ["O", "4a", 0.2181, 0.4185, 0.6145], ["O", "4a", 0.2468, 0.2428, 0.4948], ["O", "4a", 0.234, 0.2732, 0.7454], ["O", "4a", 0.2493, 0.231, 0.2424], ["O", "4a", 0.2805, 0.098, 0.1085], ["O", "4a", 0.3033, 0.2594, 0.9726], ["O", "4a", 0.431, 0.4283, 0.364], ["O", "4a", 0.4908, 0.3153, 0.1175], ["O", "4a", 0.461, 0.0068, 0.2458], ["O", "4a", 0.4877, 0.0174, 0.9799]], "relaxed_in": "r²SCAN+U (U = 2.7 eV on Mo)", "starting_structure": "a guess, made by putting other elements into another crystal's structure, and relaxing or resizing it with learned potentials"}, "values": {"formation_energy_with_its_atom_put_in_its_element_eV": 4.09, "element_as": "O₂'s fitted energy", "change_of_net_moment_muB": 0.0}, "ground_state": {"method": "r²SCAN+U", "program": "dft", "energy_above_hull_meV_per_atom": 30, "magnetic_order": "antiferromagnetic"}, "notes_on_the_results": {"notes": ["Those differ slightly, which adds to the error of any difference between the runs, and can by itself fail a check.", "Of the sites that DFT relaxed, the cheapest is O7.", "Relaxing moves the nearest atoms: 4 Ba by 0.17 Å outwards on average. The only distance that shortens by 0.4 Å or more, to under 3.6 Å, is Ba–O, from 3.18 to 2.76 Å. One further O atom moves by 0.6 Å.", "The crystal's gap in r²SCAN+U is 1.50 eV, and the vacancy leaves no level deep in it, and no free electrons or holes. Its empty levels lie down to about 0.1 eV under the conduction band, and its filled levels lie up to about 0.2 eV above the valence band, so any electrons that it frees lie there or lower.", "Taken as a simple anion's, the vacancy frees two electrons. A U can hold them on single atoms, so relaxations were started with them on chosen atoms, and with none chosen. In the lowest, they go mainly to 1 Mo at 4.1 Å and 1 Mo at 4.2 Å from the empty site. The moment within those atoms' spheres is 1.0 μB, against 0.4 to 0.5 in the crystal. Of the two starts, one ended in that state. The start with none chosen ended with them on 1 Mo at 4.8 Å and 1 Mo at 8.5 Å, 0.13 eV higher, and with a net moment of 2.0 μB in the cell against the lowest's 0.0. Other placements may be lower.", "A learned potential (PET-OMat) gave DFT its first guesses, and found no other low minimum by pushing the atoms around this vacancy. Also relaxed: O10 from a pushed guess, 0.15 eV higher (its largest move is O's 1.32 Å and its shortest new contact is Ba–O at 2.58 Å); O6, 0.21 eV higher (its largest move is O's 2.04 Å and its shortest new contact is Ba–O at 2.59 Å); O2, 0.26 eV higher (its largest move is O's 1.02 Å and its shortest new contact is Ba–O at 2.62 Å); O5, 0.28 eV higher; O10 from its first guess, 0.28 eV higher; O8 from a pushed guess, 0.30 eV higher; O9, 0.34 eV higher; O4, 0.34 eV higher; O8 from its first guess, 0.37 eV higher; O1, 0.41 eV higher; O3, 0.44 eV higher.", "The remaining notes are on the crystal's structure and ground state.", "A U works against bonds between atoms of Mo or W, and favours moments in their place. In this crystal, atoms of Mo or W have moments, and their polyhedra share edges or faces. Not all such neighbours really bond. But if these do, their moments, their couplings and the gap may be false, and a form with shorter bonds may be more stable. An oxide may also seem much more stable than it is: of 36 with such moments, the U lowered the energy above the hull in 28, and by over 100 meV per atom in 11."]}, "run_times": {"this_property": ["The learned potential PET-OMat, relaxations of a supercell with a vacancy (135 atoms, 10 defect positions): 14 min on 16 vCPUs (AMD EPYC).", "r²SCAN+U relaxation in a fixed cell, 72 runs (3 k-points, spin-polarised): from 3.6 min (136 atoms, 9 steps) to 19 min (135 atoms, 26 steps) on 16 vCPUs (AMD EPYC), summing to 13 h.", "r²SCAN+U single point, 4 runs (spin-polarised): from 36 s (68 atoms, 6 k-points) to 2.6 min (135 atoms, 8 k-points) on 16 vCPUs (AMD EPYC), summing to 6.8 min.", "r²SCAN+U relaxation in a fixed cell, 2 runs (135 atoms, 3 k-points, spin-polarised): 74 min (13 steps) and 81 min (14 steps) on 16 vCPUs (AMD EPYC).", "r²SCAN+U relaxation in a fixed cell (135 atoms, 3 k-points, spin-polarised, 13 steps): 2.7 h on 32 vCPUs (AMD EPYC).", "r²SCAN+U relaxation in a fixed cell, with its SCF unconverged (135 atoms, 3 k-points, spin-polarised): 25 min on 16 vCPUs (AMD EPYC).", "Together these used 343 vCPU-hours.", "Its runs, timed or not, include those on the perfect crystal, but not any shared ones behind its element's energy."]}}